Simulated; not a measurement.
{"formula": "Na3WO4Cl", "space_group": "P4/nmm", "property": "relaxed structure and ground state", "method": {"name": "PBE", "program": "VASP 6.6.1", "in_general": "The crystal is relaxed with density functional theory in VASP, a plane-wave PAW code, using PBE, a GGA functional, with spin. DFT starts from a learned potential's guess (PET-MAD or PET-OMat) where that lies near the starting structure, and from the starting structure too where the guess goes far. A few collinear magnetic orders are tried wherever a moment survives, and the relaxation keeps the starting symmetry unless such an order lowers it. All this is at 0 K, for perfectly ordered crystals, without zero-point energy, spin–orbit coupling, a Hubbard U or long-range dispersion forces. VASP gives the energies, forces and stresses, and our own optimiser moves the atoms and the cell, with the stress corrected for the finite cutoff."}, "values": {"volume_Å3_per_atom": 17.38, "density_g_per_cm3": 3.74, "formation_energy_eV_per_atom": -2.107, "band_gap_eV": 4.6, "least_direct_gap_eV": 4.62, "magnetic_order": "none"}, "structure": {"origin_choice": 2, "cell": {"a": 7.606, "c": 5.407}, "sites": [["Na", "2c", 0.25, 0.25, 0.3615], ["Na", "4d", 0, 0, 0], ["W", "2b", 0.75, 0.25, 0.5], ["O", "8i", 0.25, 0.5607, 0.301], ["Cl", "2c", 0.25, 0.25, 0.8466]], "relaxed_in": "PBE", "starting_structure": "a measured one from the Crystallography Open Database", "before_relaxation": {"space_group": "P4/nmm", "origin_choice": 2, "cell": {"a": 7.518, "c": 5.36}, "sites": [["Na", "2c", 0.25, 0.25, 0.3603], ["Na", "4d", 0, 0, 0], ["W", "2b", 0.75, 0.25, 0.5], ["O", "8i", 0.25, 0.5611, 0.3019], ["Cl", "2c", 0.25, 0.25, 0.8435]]}}, "measured": ["Measured at an unlisted temperature: a = 7.518 Å and c = 5.360 Å (Han et al., Journal of Solid State Chemistry, 2016; COD 1561544). The relaxed volume is 3.2% larger. In the measured cell, the relaxed fractional coordinates put every atom within 0.02 Å of its measured place."], "notes_on_the_results": {"notes": ["Relaxed Na₃WO₄Cl: space group P4/nmm, 18 atoms in the primitive cell, 17.38 Å³ per atom, 3.74 g/cm³", "Neighbours: Na1 has 4 O at 2.39 Å and 2 Cl at 2.62 and 2.78 Å [NaO₄Cl₂ octahedron, angles 82 to 98°]. Na2 has 4 O at 2.55 Å and 2 Cl at 2.81 Å [NaO₄Cl₂ octahedron, angles 79 to 101°]. W has 4 O at 1.80 Å [WO₄ tetrahedron]. O has 1 W at 1.80 Å and 3 Na (1 at 2.39 and 2 at 2.55 Å). Cl has 6 Na (1 at 2.62, 1 at 2.78 and 4 at 2.81 Å). The shortest Na–Na distance is 3.32 Å and Na–W 3.81 Å.", "Formation energy: −2.107 eV per atom, from bcc Na (space group Im-3m), bcc W (space group Im-3m), O₂ molecules and Cl₂ molecules.", "Magnetism: no moments survive from a start with parallel spins.", "Band gap (PBE): 4.60 eV, indirect, from A to Γ. The least direct gap is 4.62 eV, at Γ."]}, "run_times": {"this_calculation": ["VASP, PBE single point, 2 runs (18 atoms): 30 s (72 k-points) and 49 s (16 k-points, spin-polarised, light settings) on 32 vCPUs.", "The learned potential PET-OMat, finite-difference Hessian to precondition DFT's relaxation (18 atoms): 10 s on 4 vCPUs (AMD EPYC).", "VASP, PBE relaxation (18 atoms, 16 k-points, 3 steps): 3.1 min on 32 vCPUs (AMD EPYC).", "VASP, PBE single point with band energies (18 atoms, 45 k-points, bands at 62 k-points): 85 s on 32 vCPUs (AMD EPYC).", "Together these used 3.1 vCPU-hours."]}}